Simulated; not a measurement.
{"formula": "Ac3Cu2RuO9", "space_group": "C2/m", "property": "Bader charges", "method": {"name": "r²SCAN+U (U = 3 eV on Cu), with Bader's analysis of the density", "program": "our DFT code", "known_error": "In our tests on over 100 crystals, our DFT code's and VASP's mean charges of an element differed by 0.01 e in the median, and by about 0.3 e at most, in perchlorates, where our DFT code's match a calculation with all the electrons."}, "notes": ["Sites are numbered by element in the order of the structure's list, and are given only where an element's atoms differ by 0.05 e or more.", "A Bader charge is not an oxidation state: in a salt it's usually smaller, and in an alloy it also counts how the atoms share the space.", "Our own script averages the atoms' charges, and gives any maximum of the density on a bond between two like atoms of a non-metal or metalloid to those atoms.", "Electrons between the atoms, as in an electride, count as an atom's unless the density has a maximum there.", "The values leave out spin–orbit coupling.", "The remaining notes are on the crystal's structure and ground state.", "The ground state's band edges weren't searched for again with spin–orbit coupling, so its gap with that may be too wide. The ground state's two gaps alone don't show whether spin–orbit coupling has inverted the bands.", "The magnetic orders were compared without spin–orbit coupling, which is strong on Ru, and can change which is lowest.", "r²SCAN+U can choose the wrong magnetic order, or give one to a crystal that really has none.", "With a U, an order of the d orbitals can distort a crystal far more than it really does."], "caution": "The crystal's structure or ground state is in some doubt; see the notes after the results.", "values": {"mean_charges_e": {"Cu": 1.21, "Ac": 2.29, "Ru": 2.06, "O": -1.26}, "charges_of_unlike_sites_e": {"O1": -1.27, "O2": -1.36, "O3": -1.23, "O4": -1.23}, "mean_basin_volumes_Å3": {"Cu": 8.2, "Ac": 20.3, "Ru": 9.4, "O": 11.8}}, "structure": {"cell": {"a": 9.641, "b": 5.74, "c": 6.977, "beta": 92.98}, "sites": [["Cu", "4i", 0.3373, 0, 0.8306], ["Ac", "2a", 0, 0, 0], ["Ac", "4i", 0.3324, 0, 0.3033], ["Ru", "2c", 0, 0, 0.5], ["O", "2b", 0, 0.5, 0], ["O", "4e", 0.25, 0.25, 0], ["O", "4i", 0.1873, 0, 0.6254], ["O", "8j", 0.0568, 0.2367, 0.3223]], "relaxed_in": "r²SCAN+U (U = 3 eV on Cu)", "starting_structure": "a calculated one from the Alexandria database"}, "ground_state": {"method": "r²SCAN+U", "program": "our DFT code", "energy_above_hull_meV_per_atom": 14, "magnetic_order": "antiferromagnetic", "kind_of_order_is_decided_in_this_method": false}, "notes_on_the_results": {"notes": ["The remaining notes are on the crystal's structure and ground state.", "The crystal's relaxation began in space group P-3m1 with 15 atoms in the primitive cell, and didn't keep that symmetry.", "Against the structure on which the magnetic orders were first compared, the lowest one's relaxation strains the crystal by up to 3.2% and shifts atoms by up to 0.36 Å.", "The magnetic order is in doubt, since the runs that ranked the orders may have filled the orbitals differently.", "The crystal comes out as a metal with its U, which suits insulators: a U favours moments, and an order of charges or orbitals that would open a gap can be missed."]}, "run_times": {"this_property": ["Our DFT code, r²SCAN+U single point with Bader charges (30 atoms, 432 k-points, spin-polarised): 30 min on 16 vCPUs (Intel Xeon)."]}}